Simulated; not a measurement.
{"formula": "BaAu11Ge", "space_group": "C2/m", "property": "Mössbauer parameters", "of": {"nucleus": "197Au"}, "method": {"name": "r²SCAN", "program": "dft", "known_error": "Those of linear gold(I) were 11 to 38% too small, and those of square-planar gold(III) up to 1.9 mm/s off, most of all where the measured one is near zero."}, "notes": ["Spin–orbit coupling is left out, which can move the gradients at and beside Au. In our tests it moved some heavy elements' by next to nothing, and Bi's in Bi₂Se₃ by over half."], "structure": {"cell": {"a": 5.559, "b": 13.204, "c": 7.224, "beta": 104.31}, "sites": [["Ba", "2a", 0, 0, 0], ["Au", "2c", 0, 0, 0.5], ["Au", "4e", 0.25, 0.25, 0], ["Au", "8j", 0.0672, 0.3912, 0.2263], ["Au", "8j", 0.1193, 0.1845, 0.3484], ["Ge", "2d", 0, 0.5, 0.5]], "relaxed_in": "r²SCAN", "starting_structure": "a guess, made by putting other elements into a known structure and scaling its cell"}, "values": {"sites": {"Au1": {"isomer_shift_mm_per_s": null, "quadrupole_splitting_mm_per_s": -1.88, "Vzz_1e21_V_per_m2": -16.8, "asymmetry": 0.58, "Vzz_axis": "along b"}, "Au2": {"isomer_shift_mm_per_s": null, "quadrupole_splitting_mm_per_s": 2.63, "Vzz_1e21_V_per_m2": 23.7, "asymmetry": 0.53, "Vzz_axis": "at 66° to its shortest bond (to Au)"}, "Au3": {"isomer_shift_mm_per_s": null, "quadrupole_splitting_mm_per_s": -1.62, "Vzz_1e21_V_per_m2": -15.2, "asymmetry": 0.17, "Vzz_axis": "at 32° to its shortest bond (to Ge)"}, "Au4": {"isomer_shift_mm_per_s": null, "quadrupole_splitting_mm_per_s": -1.52, "Vzz_1e21_V_per_m2": -13.2, "asymmetry": 0.73, "Vzz_axis": "at 24° to its shortest bond (to Au)"}}}, "ground_state": {"method": "r²SCAN", "program": "dft", "energy_above_hull_meV_per_atom": 42, "magnetic_order": "none"}, "notes_on_the_results": {"notes": ["The parameters are for atoms at rest. Velocities are for the γ ray of 77.3 keV. The splitting has the sign of eQVzz, for the ground level's tabulated quadrupole moment Q of +547 mb (Stone, IAEA, INDC(NDS)-0833, 2021). A site's number counts its element's sites in the structure's order.", "At Au1 the isomer shift comes out as +1.01 mm/s.", "At Au2 the isomer shift comes out as +0.31 mm/s.", "At Au3 the isomer shift comes out as +1.22 mm/s.", "At Au4 the isomer shift comes out as +0.17 mm/s.", "By Löwdin's projections in the DFT code, Au1's d orbitals hold 9.70 electrons, and dxy + dx²−y² − (dxz + dyz)/2 − dz² is 0.00, with z along the axis of Vzz; Au2's d orbitals hold 9.73 electrons, and dxy + dx²−y² − (dxz + dyz)/2 − dz² is −0.01, with z along the axis of Vzz; Au3's d orbitals hold 9.71 electrons, and dxy + dx²−y² − (dxz + dyz)/2 − dz² is +0.06, with z along the axis of Vzz. These counts move charge from anions to cations, so they compare only between sites with like neighbours, and to about 0.03 electron. A positive imbalance makes Vzz more positive, but uneven p orbitals, which aren't counted, often outweigh it.", "The isomer shift is against a source in Pt, from the density at the nucleus by a straight line that is fitted to the measured shifts of 12 sites. It misses those by nearly a fifth of their range, so the shift isn't given as a value."]}, "run_times": {"this_property": ["r²SCAN single point with electric field gradients (13 atoms, 756 k-points): 61 s on 16 vCPUs (Intel Xeon).", "r²SCAN single point with electric field gradients on a coarser k-mesh as a check (13 atoms, 375 k-points): 3.5 min on 4 vCPUs (Intel Xeon).", "r²SCAN single point (13 atoms, 375 k-points): 22 s on 16 vCPUs (AMD EPYC).", "Together these used 36 vCPU-minutes."]}}